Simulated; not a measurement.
{"defect": "interstitial H", "place": "4.5 Å from the electrode's outer plane at interface 1, in the monoclinic HfO₂", "stack": "monoclinic HfO₂(010) between TiN(001) electrodes with 3.7 more O per nm²", "series": ["Interstitial H, in a stack of monoclinic HfO₂(010) between TiN(001) electrodes with 3.7 more O per nm², by its depth"], "model": "The clean cell has 296 atoms and an area of 107 Å², with sides of 10.6 and 10.7 Å. It repeats the electrode and the oxide with no vacuum, so it's a shorted capacitor with two interfaces, whose outer planes of metal are 21.8 Å apart. The electrode is 5 atomic planes of rock-salt TiN(001). It's strained by +2.5% and −3.0% in the plane, to fit the oxide, which has r²SCAN's lattice. The oxide has 4 O atoms beyond its formula for each interface. From interface 1 to 2, its planes of 8 cations have 12, 16, 16, 16, 16, 16, 16 and 12 O atoms before, between and after them. The learned potential PET-MAD annealed its faces from 2200 K, with springs that kept the electrode whole and the layers from mixing. r²SCAN took the lowest of 3 such stacks, tried 14 local disturbances on it (none of the last round lowered it by over 0.06 eV), and relaxed its atoms and period. It is one model, and a real interface has many structures. ", "method": "Plane-wave PAW DFT, with waves that fade out about a cutoff of 510 eV and end at 561, a shifted 2×2×1 k-mesh and 0.2 eV of Gaussian smearing, extrapolated to none. The meta-GGA r²SCAN and the screened hybrid HSE06 each relaxed all the atoms, and the meta-GGA LAK is a single point on r²SCAN's structures. Each functional's last run had a search for lower electronic states, and a free spin unless a note says otherwise. A hybrid gives the oxide the widest gap of these, and is the least suited to the metal. The learned potential PET-MAD relaxed 26 starts at this site. r²SCAN relaxed 4 of the resulting forms, and then the lowest with its ions moved as for a higher and a lower charge. HSE06 began from r²SCAN's lowest, from any near rival of another charge, and with those moves if a level lay near the Fermi level. Before r²SCAN's lowest form was chosen, another learned potential relaxed 64 distortions of the best so far, and r²SCAN relaxed 2 of the new forms that it gave. The lattice is the clean stack's. Every formation energy includes r²SCAN's step to a 4×4×1 mesh, which is −0.02 eV. The oxide's band edges are its bulk's in the same functional, lined up by the potential at its inner atoms. The cell is neutral, so any charge on the defect comes from the electrodes, whose Fermi level sets it. Every value is for this cell's 9.4 × 10¹³ defects per cm², with no correction to a lone defect. Inside the oxide that density favours smaller charges, lowers a positive defect's levels and raises a negative one's. No value has vibrations or temperature.", "known_errors": "Against 10 measured barriers for electrons, in stacks with stoichiometric interfaces, HSE06 was 1.34 eV off on average (42% of their size), mostly too low. That failed our check, as it did no better between like cases than predicting no change. Against 8 measured barriers for electrons, in stacks with oxidised interfaces, HSE06 was 0.80 eV off on average (25% of their size), mostly too low. That failed our check, as it did no better between like cases than predicting no change. A defect's shift of the barrier had the measured sign in 9 of 9 cases in HSE06, as a median over sites, though 7 of those medians were under 0.1 eV. No formation energy or size of a shift was checked. Where this model's barriers differ from a real gate's, a defect inside the oxide can take another charge there, and its energy differs by about its charge times that. In r²SCAN, doubling the cell's area (at one k-point) lowered the formation energies of charged defects inside the oxide by 0.07 to 0.21 eV in HfO₂ (four cases, averaging 3.5% of their mean size) and by 0.4 to 0.5 eV in SiO₂ (three, 23%). It moved two in amorphous Al₂O₃ by −0.1 and +0.7 eV, the second of which had rebuilt the small cell's glass, and two at an interface by up to 0.06 eV. A harder search, from other random starts, agreed within 0.02 eV in 22 of 23 sampled cases, and lowered one O vacancy in a glass by 1.4 eV (23%). Both used only PET-MAD. Further starts from another learned potential lowered 5 of 50 cases by over 0.1 eV, by a median of 0.4 eV (19%) and up to 4.8, and the method says whether this case had those. No search annealed, so a lower form can still be missed, above all in a glass.", "notes": ["Only places within 3 to 4 Å of one void were tried."], "conventions": "A formation energy exchanges atoms with H₂ molecules. Edges and peaks count from the Fermi level, and the near atoms' places from the defect, with z rising through the oxide from interface 1 to 2. The barrier runs from the Fermi level to the oxide's conduction edge, and HSE06's is for its own relaxed stack. The bands' shift fades towards a far electrode because the two are shorted. The barrier's shift follows that of the bands back to the nearer interface, and a positive one raises the electrode's effective work function. A peak is one in the density of Kohn–Sham states on the oxide's atoms near the defect, between −5 and +2.8 eV, and isn't a charge transition level. An orbital of both spins that lay wholly on those atoms would count as two states.", "formation_energy_eV": {"HSE06": 0.61, "LAK": 0.76, "r²SCAN": 0.56}, "other_charge_states_found_eV_higher": {"HSE06": {"+1": 0.3}, "LAK": {"+1": 0.19}, "r²SCAN": {"+1": 0.22}}, "electron_barrier_of_the_clean_interface_eV": {"HSE06": 1.87, "LAK": 1.81, "r²SCAN": 1.71}, "shift_of_that_barrier_eV": {"HSE06": 0.02}, "agreement_of_the_functionals": {"formation_energy": "the same sign in all, with a spread of 0.20 eV, or 31% of its mean size"}, "relaxed_structure": {"HSE06": {"bonds_angstrom": {"H297": {"O138": 0.97}}, "new_bonds_between_host_atoms_angstrom": {"N116–Hf130": 2.14, "O126–Hf130": 2.43}, "broken_bonds_angstrom": {"Hf130–O141": 3.03, "Hf130–O149": 3.33}, "largest_move_of_a_host_atom_angstrom": {"within 5 Å": 0.74, "beyond": 0.15}, "near_atoms_angstrom": {"H297": [0.0, 0.0, 0.0], "O138": [0.24, -0.87, -0.36], "O146": [-1.07, 1.76, 0.08], "O141": [1.58, 1.56, 0.13], "Hf130": [1.04, -0.22, -2.26], "O161": [1.24, -0.4, 2.18], "O150": [-2.45, -0.78, 0.02], "Hf153": [1.28, -2.14, 1.06], "O292": [-1.05, -0.24, -2.49], "Hf158": [-2.32, 0.77, 1.5], "Hf134": [-1.48, -2.13, -1.44], "O149": [2.93, -1.02, 0.37], "Hf156": [0.39, 2.98, 1.08], "O174": [-1.37, -0.38, 2.9], "O147": [-0.24, -3.37, -0.03], "O123": [1.6, 1.67, -2.47], "Hf157": [2.96, 0.7, 1.51]}}, "r²SCAN": {"bonds_angstrom": {"H297": {"O138": 0.98}}, "new_bonds_between_host_atoms_angstrom": {"N116–Hf130": 2.16, "O126–Hf130": 2.44, "Hf129–O292": 2.78}, "broken_bonds_angstrom": {"Hf130–O141": 2.95, "Hf130–O149": 3.33}, "largest_move_of_a_host_atom_angstrom": {"within 5 Å": 0.69, "beyond": 0.12}}}, "other_minima_without_the_electronic_search": {"HSE06": [{"eV_higher": 0.29, "bonded_to": "one O"}], "r²SCAN": [{"eV_higher": 0.22, "bonded_to": "one O"}, {"eV_higher": 0.29, "bonded_to": "one Hf and one O"}, {"eV_higher": 1.27, "bonded_to": "three Hf"}]}, "electrons": {"HSE06": {"oxide_edges_nearest_the_defect_in_the_clean_stack_eV": {"valence": -3.81, "conduction": 1.87}, "those_edges_as_the_layer_of_defects_shifts_them_eV": {"valence": -3.78, "conduction": 1.9}, "peaks_that_it_adds_in_that_gap": "none found", "bader_electrons_gained_by_the_electrode": 0.55, "bader_charges": {"H297": 0.62, "O138": -1.34}, "their_changes_from_the_clean_stack": {"O138": 0.0}, "spin_on_the_near_atoms_muB": 0.0, "shift_of_the_oxide's_bands_eV_by_distance_from_that_interface": {"5 Å": 0.02, "9 Å": 0.03, "12 Å": 0.03, "15 Å": 0.03, "18 Å": 0.03}}, "LAK": {"oxide_edges_nearest_the_defect_in_the_clean_stack_eV": {"valence": -2.99, "conduction": 1.81}, "those_edges_as_the_layer_of_defects_shifts_them_eV": {"valence": -2.97, "conduction": 1.83}, "peaks_that_it_adds_in_that_gap": "none found", "bader_electrons_gained_by_the_electrode": 0.55, "bader_charges": {"H297": 0.61, "O138": -1.34}, "their_changes_from_the_clean_stack": {"O138": 0.01}, "spin_on_the_near_atoms_muB": 0.0, "shift_of_the_oxide's_bands_eV_by_distance_from_that_interface": {"5 Å": 0.02, "9 Å": 0.03, "12 Å": 0.03, "15 Å": 0.04, "18 Å": 0.04}}, "r²SCAN": {"oxide_edges_nearest_the_defect_in_the_clean_stack_eV": {"valence": -2.87, "conduction": 1.71}, "those_edges_as_the_layer_of_defects_shifts_them_eV": {"valence": -2.86, "conduction": 1.72}, "peaks_that_it_adds_in_that_gap": "none found", "bader_electrons_gained_by_the_electrode": 0.54, "bader_charges": {"H297": 0.62, "O138": -1.32}, "their_changes_from_the_clean_stack": {"O138": -0.01}, "spin_on_the_near_atoms_muB": 0.0, "shift_of_the_oxide's_bands_eV_by_distance_from_that_interface": {"5 Å": 0.01, "9 Å": 0.03, "12 Å": 0.03, "15 Å": 0.04, "18 Å": 0.04}}}, "run_times": ["search of the defect's forms with the learned potential PET-MAD (297 atoms): 499 s on 16 vCPUs (AMD EPYC).", "relaxation with r²SCAN (296 atoms): 136 s on 16 vCPUs (AMD EPYC).", "single point with r²SCAN, 2 runs (296 atoms): 256 to 672 s each on 32 vCPUs (AMD EPYC).", "relaxation with r²SCAN, 6 runs (297 atoms): 743 to 2,048 s each on 32 vCPUs (AMD EPYC 9755, Intel Xeon).", "relaxations with a learned potential, and not DFT (297 atoms): 13 s on one shared H100.", "relaxation with r²SCAN, 2 runs (297 atoms): 42 to 43 s each on one H100.", "single point with r²SCAN, 4 runs (297 atoms): 21 to 55 s each on one H100.", "single point with HSE06, 3 runs (296 to 297 atoms): 221 to 257 s each on one H100.", "relaxation with HSE06 (296 atoms): 43 s on one H100.", "single point with HSE06 (296 atoms): 195 s on one H200.", "relaxation with HSE06, 3 runs (297 atoms): 2,148 to 4,112 s each on 60 vCPUs (Intel Xeon).", "run in the DFT code that needed a larger machine, 2 runs (297 atoms): 3,874 to 4,862 s each on 60 vCPUs (AMD EPYC, Intel Xeon).", "single point with LAK (296 atoms): 731 s on 32 vCPUs (AMD EPYC).", "single point with LAK, 3 runs (297 atoms): 57 to 58 s each on one H100."]}